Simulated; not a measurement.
{"formula": "C15H14Br2O4", "space_group": "P-1", "property": "spin–orbit splittings at the band edges", "method": {"name": "r²SCAN with spin–orbit coupling", "program": "dft", "known_error": "In our tests on 11 semiconductors with no atom heavier than tellurium, r²SCAN's split-off energies were typically 5% under the measured ones (in Carrier and Wei, arXiv:cond-mat/0403409), while its gaps are usually too narrow, and its spin splittings have had only one test against measurement (Sakano et al., arXiv:1205.3005)."}, "notes": ["The bands, and so the gap, were made self-consistent with spin–orbit coupling, with no atom moved.", "The crystal has an inversion, which with time reversal keeps every level twofold, so no band's spins are split.", "Coordinates of k are in the reciprocal axes of the conventional cell.", "The remaining notes are on the crystal's structure and ground state.", "In a crystal of molecules, the gap in r²SCAN+rVV10 was typically 35 to 45% narrower than by G₀W₀ in our tests."], "values": {"r²SCAN_gap_without_the_coupling_eV": 2.7, "r²SCAN_gap_with_the_coupling_eV": 2.7, "valence_top_at": "near k = (0.21, 0.17, 0.33)", "conduction_bottom_at": "zone-boundary point k = (0.5, −0.5, 0.5)", "valence_spin_splitting_meV": 0, "valence_spin_splitting_coefficient_α_eV_Å": 0, "conduction_spin_splitting_meV": 0, "conduction_spin_splitting_coefficient_α_eV_Å": 0}, "structure": {"cell": {"a": 6.926, "b": 8.424, "c": 13.099, "alpha": 104.62, "beta": 92.72, "gamma": 104.07}, "sites": [["C", "2i", 0.0725, 0.283, 0.0856], ["C", "2i", 0.2027, 0.8142, 0.1829], ["C", "2i", 0.2368, 0.6448, 0.6097], ["C", "2i", 0.2428, 0.3653, 0.4893], ["C", "2i", 0.2475, 0.5383, 0.5084], ["C", "2i", 0.2519, 0.8118, 0.6221], ["C", "2i", 0.2618, 0.2717, 0.3898], ["C", "2i", 0.2706, 0.6114, 0.4235], ["C", "2i", 0.2735, 0.8883, 0.5348], ["C", "2i", 0.2882, 0.3492, 0.3064], ["C", "2i", 0.2926, 0.5203, 0.3218], ["C", "2i", 0.2954, 0.3095, 0.1186], ["C", "2i", 0.3333, 0.6099, 0.2369], ["C", "2i", 0.3818, 0.1954, 0.0347], ["C", "2i", 0.4012, 0.4988, 0.1413], ["H", "2i", -0.0002, 0.1468, 0.0623], ["H", "2i", -0.0002, 0.3447, 0.15], ["H", "2i", 0.0605, 0.8409, 0.1655], ["H", "2i", 0.0531, 0.3346, 0.0184], ["H", "2i", 0.2202, 0.5911, 0.6768], ["H", "2i", 0.2253, 0.3056, 0.5537], ["H", "2i", 0.2886, 0.8147, 0.1146], ["H", "2i", 0.2889, 0.9132, 0.2519], ["H", "2i", 0.2586, 0.1389, 0.3754], ["H", "2i", 0.2957, 0.0636, 0.0218], ["H", "2i", 0.3709, 0.2298, 0.96], ["H", "2i", 0.376, 0.5407, 0.0707], ["H", "2i", 0.4521, 0.7277, 0.2696], ["H", "2i", 0.4623, 0.7943, 0.9406], ["O", "2i", 0.1571, 0.653, 0.2045], ["O", "2i", 0.2766, 0.7777, 0.4371], ["O", "2i", 0.287, 0.035, 0.5377], ["O", "2i", 0.3165, 0.2509, 0.2125], ["Br", "2i", 0.2435, 0.9587, 0.7556], ["Br", "2i", 0.3033, 0.4568, 0.8339]], "relaxed_in": "r²SCAN+rVV10", "starting_structure": "a measured one from the Crystallography Open Database"}, "ground_state": {"method": "r²SCAN+rVV10", "program": "dft", "energy_above_hull_meV_per_atom": 236, "magnetic_order": "none"}, "notes_on_the_results": {"notes": ["Without the coupling, neither edge is a threefold level that lies clear of the other bands, so no split-off energy is given.", "The remaining notes are on the crystal's structure and ground state.", "Its volume ends 6% smaller than in the measured structure from which it began. The calculation leaves out thermal and zero-point expansion."]}, "run_times": {"this_property": ["r²SCAN single point, 2 runs (70 atoms): 17 s (18 k-points) and 27 s (64 k-points) on 16 vCPUs (Intel Xeon).", "r²SCAN single point with band energies, 2 runs (70 atoms, 18 k-points): 26 s (bands at 95 k-points) and 40 s (bands at 60 k-points) on 16 vCPUs.", "r²SCAN+SOC single point with band energies (70 atoms, 18 k-points, with a search for the band edges over many further k-points): 74 s on 16 vCPUs (Intel Xeon).", "Together these used 49 vCPU-minutes."]}}